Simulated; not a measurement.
{"formula": "CaNiRhO4", "space_group": "C2/c", "property": "relaxed structure and formation energy", "method": {"name": "r²SCAN+U (U = 2.4 eV on Ni)", "program": "dft", "known_error": "On oxides and halides with a U in our tests, it missed measured formation enthalpies by 0.03 eV per atom and volumes by 1% on average. Its competing phases and elements may have used any of our builds. Put on one zero, their energies agreed within 0.13 meV per atom in nine of ten, but about one magnetic run in fifty ended in another state."}, "notes": ["A learned potential took the relaxation's first steps, and DFT finished it. No distortion of lower symmetry was looked for, except any that an order of spins or orbitals brings, so the crystal may be unstable against one.", "The hull is built from a list of measured and predicted phases of these elements, in the same method. Most of those were relaxed by a learned potential and then loosely by DFT, which in a few left the potential's cell as it was.", "The energies of the metals with a U, and of O₂, F₂ and Cl₂, each have a shift that is fitted to measured formation enthalpies.", "A label such as O1 counts that element's sites, in the structure's order.", "The formation energy is relative to fcc Ca, Ni's fitted energy, fcc Rh and O₂'s fitted energy.", "Our list of phases has no other structure of this formula, so none was compared.", "The calculation leaves out spin–orbit coupling, which is strong on Rh, and can change or remove the moments, and with them the order and any gap.", "r²SCAN+U can choose the wrong magnetic order, or give one to a crystal that really has none.", "With a U, an order of the d orbitals can distort a crystal far more than it really does."], "caution": "Some of these results are doubtful; see the notes after them.", "values": {"formation_energy_eV_per_atom": -1.705, "energy_above_hull_meV_per_atom": 81, "band_gap_eV": 0.0, "states_at_fermi_level_per_eV_per_atom": 0.14, "unenhanced_sommerfeld_coefficient_mJ_per_K2_per_mol_of_atoms": 0.33, "density_g_per_cm3": 5.48, "volume_Å3_per_atom": 11.49, "magnetic_order": "ferrimagnetic", "kind_of_order_is_decided_in_this_method": true, "net_moment_μB_per_formula_unit": 1.0, "dimensions_of_bonding": 3, "is_polar": false, "nearest_neighbours_Å": {"Rh–O": 1.98, "Ni–O": 2.03, "Ca–O": 2.23}, "neighbours": {"Ca": "8 O (4 at 2.23 to 2.25 and 4 at 2.70 to 2.97 Å)", "Ni": "6 O (2 at 2.03, 2 at 2.08 and 2 at 2.20 Å) [NiO₆ octahedron, angles 71 to 109°]", "Rh": "6 O (2 at 1.98, 2 at 2.02 and 2 at 2.05 Å) [RhO₆ octahedron, angles 75 to 105°]", "O1": "2 Rh at 1.98 and 2.05 Å, 1 Ni at 2.20 Å and 2 Ca at 2.25 and 2.97 Å", "O2": "1 Rh at 2.02 Å, 2 Ni at 2.03 and 2.08 Å and 2 Ca at 2.23 and 2.70 Å"}, "shortest_distances_of_other_pairs_Å": {"Ni–Ni": 2.91, "Ni–Rh": 2.97, "Rh–Rh": 3.03, "Ca–Ni": 3.17, "Ca–Rh": 3.19, "Ca–Ca": 3.58}, "lowest_mixture_of_other_formulas": [{"formula": "CaRhO3", "space_group": "Cmcm", "share_of_atoms": 0.714, "formation_energy_eV_per_atom": -2.007, "structure_is_from": "the Materials Project"}, {"formula": "NiO", "space_group": "Fm-3m", "share_of_atoms": 0.286, "formation_energy_eV_per_atom": -1.234, "structure_is_from": "the Materials Project"}], "energy_above_that_mixture_meV_per_atom": 81}, "structure": {"cell": {"a": 7.203, "b": 9.459, "c": 5.817, "beta": 125.73}, "sites": [["Ca", "4e", 0, 0.3895, 0.25], ["Ni", "4a", 0, 0, 0], ["Rh", "4c", 0.25, 0.25, 0], ["O", "8f", 0.0517, 0.2293, 0.5673], ["O", "8f", 0.2398, 0.0405, 0.929]], "relaxed_in": "r²SCAN+U (U = 2.4 eV on Ni)", "before_relaxation": {"source": "a calculated one from the Alexandria database", "space_group": "Imma", "cell": {"a": 6.181, "b": 6.324, "c": 8.982}, "sites": [["Ca", "4e", 0, 0.25, 0.6359], ["Ni", "4c", 0.25, 0.25, 0.25], ["Rh", "4a", 0, 0, 0], ["O", "8h", 0, 0.0353, 0.2233], ["O", "8i", 0.212, 0.25, 0.0109]]}}, "notes_on_the_results": {"notes": ["The states at the Fermi level are averaged over about 0.1 eV. Its bands overlap so little that this average may be what gives it most of them, so they and the Sommerfeld coefficient are only rough.", "The crystal's relaxation began in space group Imma with 14 atoms in the primitive cell, and didn't keep that symmetry.", "Through its 8 O, Ca shares faces with 2 Ni and 2 Rh, edges with 4 Ca, and corners with 6 Ni and 6 Rh. Through its 6 O, Ni shares faces with 2 Ca, edges with 2 Ni and 4 Rh, and corners with 6 Ca. Through its 6 O, Rh shares faces with 2 Ca, edges with 4 Ni and 2 Rh, and corners with 6 Ca.", "The gap depends on the magnetic order: on the k-points of the final runs in r²SCAN+U, an order with opposed spins at +6.5 meV per Ni has a gap of about 0.3 eV, where the given order has none.", "Occupations of the d shells' natural orbitals, out of 1 for each spin, with U = 2.4 eV on Ni: Ni, majority 1.00 × 2, 0.99 × 2, 0.97 and minority 1.00 × 2, 0.99, 0.19, 0.13.", "The electrons with a U may settle in several states, and this is the lowest that a search found in this cell. The orbitals with a U have less symmetry than the starting structure, and the atoms were free to follow.", "Any gap is under 0.05 eV, as the valence and conduction bands touch or nearly do.", "The crystal comes out as a metal with its U, which suits insulators: a U favours moments, and an order of charges or orbitals that would open a gap can be missed."]}, "run_times": {"relaxation_and_ground_state": ["The learned potential PET-OMat, first guess at the structure, which DFT may not use (14 atoms): 9 s on 4 vCPUs (AMD EPYC).", "r²SCAN+U single point, 11 runs: from 11 s (14 atoms, 192 k-points, light settings) to 30 s (28 atoms, 18 k-points, spin-polarised, light settings) on 4 vCPUs (AMD EPYC), summing to 4.0 min.", "r²SCAN+U single point, 43 runs (spin-polarised): from 8 s (14 atoms, 192 k-points, light settings) to 76 s (28 atoms, 288 k-points) on 16 vCPUs (AMD EPYC), summing to 17 min.", "r²SCAN+U search for the lowest filling of the orbitals, 3 runs (spin-polarised, light settings): from 33 s to 49 s (both of those: 14 atoms, 16 k-points) on 4 vCPUs (AMD EPYC), summing to 1.9 min.", "r²SCAN+U relaxation, 12 runs (spin-polarised): from 14 s (14 atoms, 6×6×6 k-mesh, 2 steps) to 3.5 min (28 atoms, 294 k-points, 6 steps) on 16 vCPUs (AMD EPYC), summing to 9.8 min.", "r²SCAN+U single point, 3 runs (spin-polarised, light settings): from 23 s (14 atoms, 192 k-points) to 19 min (28 atoms, 108 k-points) on 16 vCPUs (AMD EPYC), summing to 20 min.", "r²SCAN+U single point (14 atoms, 180 k-points, spin-polarised, light settings): 71 s on 4 vCPUs (AMD EPYC).", "r²SCAN+U single point with band energies, 5 runs (14 atoms, 576 k-points, spin-polarised): from 45 s (bands at 25 k-points) to 90 s (bands at 430 k-points) on 16 vCPUs (AMD EPYC), summing to 4.8 min.", "Together these used 14 vCPU-hours."]}}